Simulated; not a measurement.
{"formula": "Lu3CuO6", "space_group": "P-1", "property": "lattice thermal conductivity", "of": {"temperature_K": 600}, "method": {"name": "the phonons' Boltzmann equation with three-phonon, four-phonon and isotope scattering, and wave-like tunnelling between branches, on forces from r²SCAN", "program": "The DFT code, phono3py 4.13 and FourPhonon 1.3, with our own scripts for the force constants", "known_error": "In our test of r²SCAN near 300 K on 7 crystals with such strongly damped phonons, it was typically a factor of 1.4 from the measured value, and mostly too low."}, "notes": ["The crystal is taken as perfectly ordered, and any mixing of its elements on one kind of site, as in a solid solution, would usually lower the conductivity, and greatly if their masses differ widely.", "The conductivity is a mean over directions, for the perfect lattice as it is at 0 K, whether or not that survives to this temperature.", "The force constants were fitted to the forces in 142 randomly displaced supercells, with Born charges found by perturbation theory with r²SCAN.", "The strongest bonds set the cubic forces' share, which says little of a loosely held atom.", "The carriers' medians are weighted by the heat that each mode carries, and that of the free path needn't be the product of the other two. These medians follow whichever modes still carry the heat, so more scattering can raise them.", "Branches are counted from the lowest at each wavevector.", "The phonons' mesh has 945 wavevectors, and a listed mode's share of the heat is that of all its equivalent wavevectors together. The modes nearest Γ also stand for the longer waves that the mesh misses, so their shares, and those of the lowest frequencies, depend on the mesh.", "Tunnelling between branches is in the conductivity, and is left out of the shares of the heat and of the medians.", "The grains' walls are taken to scatter every phonon. The values by axis within one grain have the bulk crystal's tunnelling.", "An element's sites are numbered in the order in which the structure lists them.", "Wavevectors q are in the reciprocal axes of the conventional cell.", "The remaining notes are on the crystal's structure and ground state.", "In our tests on oxides and fluorides of Cu or Ag that is beyond divalent, the gap in r²SCAN was typically 45 to 65% narrower than HSE06's, which may itself be too wide."], "caution": "Some of these results are doubtful; see the notes after them.", "structure": {"cell": {"a": 3.459, "b": 5.314, "c": 6.786, "alpha": 90.28, "beta": 102.15, "gamma": 91.86}, "sites": [["Lu", "1a", 0, 0, 0], ["Lu", "2i", 0.3912, 0.4658, 0.7314], ["Cu", "1b", 0, 0, 0.5], ["O", "2i", 0.1253, 0.8111, 0.2967], ["O", "2i", 0.155, 0.3019, 0.3939], ["O", "2i", 0.4742, 0.7417, 0.9729]], "relaxed_in": "r²SCAN", "starting_structure": "a calculated one, made by putting other elements into a structure from the Materials Project or the Crystallography Open Database and relaxing it with the learned potential PET-OMat"}, "values": {"conductivity_W_per_m_K": 3.8, "conductivity_by_axis_W_per_m_K": {"a": 4.2, "b": 3.9, "c": 3.3}, "isotopically_pure_conductivity_W_per_m_K": 3.8, "conductivity_in_100_nm_grains_W_per_m_K": 2.6, "conductivity_by_axis_within_one_100_nm_grain_W_per_m_K": {"a": 2.8, "b": 2.6, "c": 2.4}, "frequency_below_which_heat_is_carried_in_100_nm_grains_cm-1": {"50%": 76, "90%": 352}, "percent_of_heat_by_the_lowest_three_branches_in_100_nm_grains": 59, "lattice_thermal_diffusivity_mm2_per_s": 1.2, "isochoric_heat_capacity_MJ_per_m3_K": 3.19, "heat_carriers": {"median_free_path_nm": 37, "median_speed_km_per_s": 2.7, "median_lifetime_ps": 13, "percent_of_heat_capacity_that_carries_half_the_heat": 0.3}, "frequency_below_which_heat_is_carried_cm-1": {"50%": 45, "90%": 177}, "percent_of_heat_by_frequency_cm-1": {"0 to 50": 56, "50 to 100": 19, "100 to 150": 12, "150 to 200": 4, "200 to 250": 1, "250 to 300": 0, "300 to 350": 2, "350 to 400": 2, "over 400": 4}, "percent_of_heat_by_branch": {"1": 18, "2": 32, "3": 22, "4": 5, "5": 3, "6": 3, "7 to 30": 15}, "modes_that_carry_the_most_heat": [{"branch": 3, "at": "q = (0, 1/9, 0)", "equivalent_wavevectors": 2, "frequency_cm-1": 44, "speed_km_per_s": 6.0, "lifetime_ps": 38, "percent_of_heat": 5.7}, {"branch": 3, "at": "q = (1/15, 0, 0)", "equivalent_wavevectors": 2, "frequency_cm-1": 34, "speed_km_per_s": 5.1, "lifetime_ps": 46, "percent_of_heat": 4.4}, {"branch": 2, "at": "q = (1/15, 0, 0)", "equivalent_wavevectors": 2, "frequency_cm-1": 20, "speed_km_per_s": 3.3, "lifetime_ps": 76, "percent_of_heat": 3.1}, {"branch": 1, "at": "q = (1/15, 0, 0)", "equivalent_wavevectors": 2, "frequency_cm-1": 15, "speed_km_per_s": 2.5, "lifetime_ps": 110, "percent_of_heat": 2.6}, {"branch": 2, "at": "q = (0, 0, 1/7)", "equivalent_wavevectors": 2, "frequency_cm-1": 23, "speed_km_per_s": 3.3, "lifetime_ps": 56, "percent_of_heat": 2.5}, {"branch": 1, "at": "q = (0, 1/9, 0)", "equivalent_wavevectors": 2, "frequency_cm-1": 16, "speed_km_per_s": 2.4, "lifetime_ps": 100, "percent_of_heat": 2.4}, {"branch": 3, "at": "q = (0, 0, 1/7)", "equivalent_wavevectors": 2, "frequency_cm-1": 36, "speed_km_per_s": 5.2, "lifetime_ps": 22, "percent_of_heat": 2.4}, {"branch": 2, "at": "q = (1/15, 1/9, 0)", "equivalent_wavevectors": 2, "frequency_cm-1": 31, "speed_km_per_s": 3.4, "lifetime_ps": 55, "percent_of_heat": 2.1}], "heat_capacity_weighted_anharmonic_linewidth_percent_of_frequency": 5.7, "cubic_forces_at_classical_thermal_displacements_percent_of_harmonic": 21, "four_phonon_percent_of_heat_carrying_phonons_scattering": 11, "tunnelling_percent_of_conductivity": 13}, "ground_state": {"method": "r²SCAN", "program": "dft", "energy_above_hull_meV_per_atom": 25, "magnetic_order": "none"}, "notes_on_the_results": {"notes": ["The conductivity would be 12% higher without four-phonon scattering, and unchanged in the relaxation-time approximation.", "Our own correction for the longest sound waves, which phono3py's mesh samples poorly, gives 15% of the conductivity.", "Tunnelling isn't calculated again for the mean values without four-phonon scattering, with one isotope of each element and in grains, but is held at 0.50 W/(m K).", "By the fitted force constants, the lowest optical mode at Γ is 82 cm⁻¹, with 79% of its kinetic energy on Lu (64% on Lu1 and 15% on Lu2) and 15% on O; and the lowest mode of the waves that double the cell, at q = (1/2, 0, 1/2), is 24 cm⁻¹, with 91% of its kinetic energy on Lu (87% on Lu1). Under 40 cm⁻¹ the fit can be off by tens of cm⁻¹, and can hide a weak instability.", "At 600 K its phonons are strongly damped. Heat then also shifts their frequencies, which is left out, and can change the value by a third or more.", "A separate calculation of its harmonic spectrum, by frozen waves, found no imaginary mode at its own wavevectors."]}, "run_times": {"this_property": ["Drawing of randomly displaced supercells: 2 s on 4 vCPUs (AMD EPYC).", "r²SCAN single point, 90 runs: from 17 s (40 atoms, 2×2×2 k-mesh) to 67 s (50 atoms, 2×2×2 k-mesh) on 4 vCPUs (AMD EPYC), summing to 54 min.", "r²SCAN single point, 56 runs: from 13 s (50 atoms, 10 k-points) to 34 s (50 atoms, 3×3×3 k-mesh) on 16 vCPUs (AMD EPYC), summing to 17 min.", "r²SCAN DFPT permittivity and Born charges with their ground state (10 atoms, 192 k-points, further k-points of its own for the field's response): 51 s on 16 vCPUs (AMD EPYC).", "phono3py and FourPhonon, phonon Boltzmann transport with three-phonon scattering and randomly sampled four-phonon processes, after a fit of force constants to given forces (10 atoms, 945 three-phonon q-points): 11 min on 16 vCPUs (Intel Xeon).", "Together these used 11 vCPU-hours."]}}